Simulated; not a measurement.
{"formula": "MgHgS2", "space_group": "P3m1", "property": "point defect", "of": {"defect": "interstitial H"}, "method": {"name": "r²SCAN supercell at one k-point, searched from several starting structures in PBEsol, corrected for its size, and set against HSE06's band edges", "program": "VASP 6.6.1, with our DFT code for the band edges and the permittivity, and pydefect 0.10.1 for the correction", "known_error": "Hydrogen's levels were 0.07 eV from measured ones on average in eight semiconductors; formation energies were 0.5 eV off for Schottky and Frenkel pairs, nearly all in halides, and a like calculation of neutral oxygen vacancies was 0.8 eV off."}, "notes": ["Charges from +1 to −1 were calculated, in a supercell of 48 atoms whose images lie 10.6 Å apart. There, at one mean-value k-point, away from Γ, VASP relaxed 13 defect structures with PBEsol, and then, with r²SCAN, the best at each charge that the defect held. A relaxation stops, often at its first step in the second functional, once it is predicted to gain under 4 meV more in the first or 8 meV in the second, and that gain is counted. One that runs out of steps may have up to 50 meV left. The size correction (after Kumagai and Oba) uses a static permittivity of 10.0 to 12.1 by axis.", "H₂ is taken as no richer than at 1000 K and 1 bar, and all else is at 0 K. Steam and hydrogen's other gaseous compounds are counted only as solids at 0 K, so in a crystal that hydrogen reduces easily the true formation energy is higher.", "Only its likeliest places were calculated, so a lower one may have been missed. Only the nearest neighbours are listed, so longer bonds may be left out."], "caution": "The crystal's structure or ground state is in some doubt; see the notes after the results.", "values": {"host_band_gap_eV": 1.73, "stable_charges": [1, 0], "transition_levels": [{"charges": "+1/0", "above_valence_band_eV": 1.71, "below_conduction_band_eV": 0.02, "kind": "shallow donor"}], "formation_energy_with_fermi_level_at_valence_band_top_eV": {"+1": 0.07, "0": 1.78, "-1": 3.58}, "formation_energy_with_fermi_level_in_mid_gap_eV": 0.93, "growth_for_these_energies": {"favours_the_defect": "most", "chemical_potentials_from_elements_at_0_K_eV": {"H": -0.71}, "in_equilibrium_with": ["H₂ gas at 1000 K and 1 bar"]}}, "structure": {"cell": {"a": 4.108, "c": 6.66}, "sites": [["Mg", "1a", 0, 0, 0], ["Hg", "1b", "1/3", "2/3", 0.4892], ["S", "1a", 0, 0, 0.6309], ["S", "1b", "1/3", "2/3", 0.105]], "relaxed_in": "r²SCAN", "starting_structure": "a calculated one from the Open Quantum Materials Database"}, "ground_state": {"method": "r²SCAN", "program": "our DFT code", "energy_above_hull_meV_per_atom": 40, "magnetic_order": "none"}, "notes_on_the_results": {"notes": ["Aligned by the mean electrostatic potential, HSE06's valence-band top lies 0.37 eV below r²SCAN's, and its conduction-band bottom 0.20 eV above r²SCAN's, whose gap is 1.16 eV with the supercell's settings. These values leave out spin–orbit coupling, which narrows the ground state's gap by 0.03 eV. Unless it is said below, a deep level stays put while those edges move, so its depth changes by that edge's shift.", "The level (+1/0) is shallow: no deeper state of its electron was found by a search that began in PBEsol, and a hydrogen-like model with a calculated band mass of 0.16 free-electron masses binds it by roughly 0.017 eV. No negative state was found to be stable in the gap (though the crossing (+1/−1) lies only 0.03 eV inside the conduction band).", "At a charge of +1, it has 1 S at 1.37 Å, and one Hg atom has moved 0.9 Å away from it.", "At a charge of −1 it or the atoms near it can rearrange, but the best such structure that was found misses being stable by 0.07 eV where it comes nearest: it has 3 Mg at 1.98 to 2.03 Å.", "The remaining notes are on the crystal's structure and ground state.", "Another structure of this formula, one from Alexandria in space group Pna2_1, lies 5 meV per atom below the crystal.", "Without spin–orbit coupling, a narrow gap in r²SCAN of a compound of Sb, Te, Hg or Tl can be too wide as well as too narrow."]}, "run_times": {"this_property": ["Our DFT code, r²SCAN single point (4 atoms, 144 k-points): 5 s on 4 vCPUs (Intel Xeon).", "Our DFT code, HSE06 single point (4 atoms, 196 k-points): 22 s on 16 vCPUs (Intel Xeon).", "Our DFT code, r²SCAN single point with band energies (4 atoms, 240 k-points, bands at 4 k-points): 5 s on 4 vCPUs (Intel Xeon).", "Our DFT code, r²SCAN DFPT Γ-point phonons, permittivity and Born charges with their ground state (4 atoms, 288 k-points, 1,125-point k-mesh for the density and further k-points of its own for the field's response): 25 s on 16 vCPUs (AMD EPYC).", "pydefect, finite-size charge corrections, 16 runs: 2 to 3 s each on 4 vCPUs, summing to 35 s.", "Its runs, timed or not, include those on the perfect crystal, and any on an element, but not those behind its hull of competing phases."]}}